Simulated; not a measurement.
{"formula": "LaRu2P2", "space_group": "I4/mmm", "property": "surface energy and work function", "of": {"face": "(0 0 1)", "termination": "half a plane of La, with P at 1.59 Å beneath it as cut"}, "method": {"name": "r²SCAN on a slab", "program": "dft", "known_error": "In our r²SCAN tests, work functions were 0.2 eV too low on average and up to 0.7 (37 faces of 16 crystals), and five elements' mean surface energies within 21% of measurement; compounds' are untested."}, "notes": ["The surface stress is rough: in our test on one face of a metal, it went from 0.8 to 1.9 N/m with the mesh and the thickness.", "The cut leaves half of one plane on each side, and a face that ends in a whole plane can have very different values.", "The cut breaks 24.7 La–P (3.26 Å), 24.7 La–Ru (3.40 Å) and 6.2 La–La (4.03 Å) bonds per nm², for the two new faces together.", "The slab is bare and stoichiometric. A learned potential (PET-OMat) chose its cut and starting positions, from which r²SCAN relaxed it. A reconstruction may have been missed, and no other thickness was tried."], "structure": {"cell": {"a": 4.027, "c": 10.958}, "sites": [["La", "2a", 0, 0, 0], ["Ru", "4d", 0, 0.5, 0.25], ["P", "4e", 0, 0, 0.3547]], "relaxed_in": "r²SCAN", "starting_structure": "a calculated one from the Materials Project", "slab": {"atoms": 30, "thickness_A": 16.4, "surface_cell": {"a": 4.03, "b": 8.05, "gamma": 90.0}}}, "values": {"surface_energy_J_per_m2": 1.05, "work_function_eV": 1.98, "tensile_surface_stress_averaged_over_directions_N_per_m": 0.4, "outer_atoms_move_out_from_slab_middle_A": {"La": -0.42}}, "ground_state": {"method": "r²SCAN", "program": "dft", "energy_above_hull_meV_per_atom": 0, "magnetic_order": "none"}, "notes_on_the_results": {"notes": ["Another cut of this face gives 1.08 J/m², as the mean of its two sides."]}, "run_times": {"this_property": ["The learned potential PET-OMat, first guess at the structure, which DFT may not use (5 atoms): 9 s on 4 vCPUs (Intel Xeon).", "The learned potential PET-OMat, screening and relaxations of candidate slabs, 3 runs (at most 112 atoms): from 38 s (1 face) to 2.3 min (12 faces) on 16 vCPUs (Intel Xeon), summing to 3.9 min.", "r²SCAN relaxation in a fixed cell, 4 runs (cell with vacuum): from 14 s (15 atoms, 81 k-points, 5 steps) to 74 s (30 atoms, 45 k-points, 8 steps) on 16 vCPUs (AMD EPYC), summing to 2.7 min.", "r²SCAN single point, 4 runs: from 31 s to 64 s (both of those: 5 atoms, 2,352 k-points) on 4 vCPUs (AMD EPYC), summing to 3.1 min.", "r²SCAN single point, 4 runs: from 28 s (10 atoms, 1,176 k-points) to 53 s (30 atoms, 98 k-points, cell with vacuum) on 16 vCPUs (AMD EPYC), summing to 2.6 min.", "Together these used 2.7 vCPU-hours.", "These runs were for 4 cuts of its faces together."]}}